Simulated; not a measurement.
{"formula": "Ba7H12Cl2", "space_group": "P-6", "property": "Bader charges", "method": {"name": "r²SCAN, with Bader's analysis of the density", "program": "our DFT code", "known_error": "In our tests on over 100 crystals, our DFT code's and VASP's mean charges of an element differed by 0.01 e in the median, and by about 0.3 e at most, in perchlorates, where our DFT code's match a calculation with all the electrons."}, "notes": ["Sites are numbered by element in the order of the structure's list, and are given only where an element's atoms differ by 0.05 e or more.", "A Bader charge is not an oxidation state: in a salt it's usually smaller, and in an alloy it also counts how the atoms share the space.", "Our own script averages the atoms' charges, and gives any maximum of the density on a bond between two like atoms of a non-metal or metalloid to those atoms.", "The remaining notes are on the crystal's structure and ground state.", "The gap in r²SCAN is typically 20 to 30% too narrow, by our tests."], "structure": {"cell": {"a": 10.667, "c": 4.224}, "sites": [["Ba", "1a", 0, 0, 0], ["Ba", "3j", 0.4125, 0.11, 0], ["Ba", "3k", 0.1191, 0.7166, 0.5], ["H", "3j", 0.12, 0.277, 0], ["H", "3j", 0.4256, 0.3667, 0], ["H", "3k", 0.049, 0.4389, 0.5], ["H", "3k", 0.2165, 0.1105, 0.5], ["Cl", "1c", "1/3", "2/3", 0], ["Cl", "1f", "2/3", "1/3", 0.5]], "relaxed_in": "r²SCAN", "starting_structure": "a calculated one from the Alexandria database"}, "values": {"mean_charges_e": {"Ba": 1.46, "H": -0.71, "Cl": -0.83}, "charges_of_unlike_sites_e": {"Ba1": 1.42, "Ba2": 1.46, "Ba3": 1.47}, "mean_basin_volumes_Å3": {"Ba": 27.2, "H": 13.5, "Cl": 31.9}}, "ground_state": {"method": "r²SCAN", "program": "our DFT code", "energy_above_hull_meV_per_atom": 0, "magnetic_order": "none"}, "run_times": {"this_property": ["Our DFT code, r²SCAN single point with Bader charges (21 atoms, 144 k-points): 21 s on 16 vCPUs (Intel Xeon)."]}}